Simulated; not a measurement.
{"formula": "RbCu2NiCl8", "space_group": "P-3", "property": "Bader charges", "method": {"name": "r²SCAN+U+rVV10 (U = 3 eV on Cu and 2.4 eV on Ni), with Bader's analysis of the density", "program": "our DFT code", "known_error": "In our tests on over 100 crystals, our DFT code's and VASP's mean charges of an element differed by 0.01 e in the median, and by about 0.3 e at most, in perchlorates, where our DFT code's match a calculation with all the electrons."}, "notes": ["Sites are numbered by element in the order of the structure's list, and are given only where an element's atoms differ by 0.05 e or more.", "A Bader charge is not an oxidation state: in a salt it's usually smaller, and in an alloy it also counts how the atoms share the space.", "Our own script averages the atoms' charges, and gives any maximum of the density on a bond between two like atoms of a non-metal or metalloid to those atoms.", "Electrons between the atoms, as in an electride, count as an atom's unless the density has a maximum there.", "The remaining notes are on the crystal's structure and ground state.", "r²SCAN+U+rVV10 can choose the wrong magnetic order, or give one to a crystal that really has none."], "caution": "The crystal's structure or ground state is in some doubt; see the notes after the results.", "structure": {"cell": {"a": 6.111, "c": 8.459}, "sites": [["Rb", "1a", 0, 0, 0], ["Cu", "2d", "1/3", "2/3", 0.286], ["Ni", "1b", 0, 0, 0.5], ["Cl", "2d", "1/3", "2/3", 0.0282], ["Cl", "6g", -0.0246, 0.3002, 0.3355]], "relaxed_in": "r²SCAN+U+rVV10 (U = 3 eV on Cu and 2.4 eV on Ni)", "starting_structure": "a calculated one from the Alexandria database"}, "values": {"mean_charges_e": {"Rb": 0.88, "Cu": 0.99, "Ni": 1.17, "Cl": -0.5}, "charges_of_unlike_sites_e": {"Cl1": -0.46, "Cl2": -0.52}, "mean_basin_volumes_Å3": {"Rb": 26.3, "Cu": 12.4, "Ni": 9.7, "Cl": 26.6}}, "ground_state": {"method": "r²SCAN+U+rVV10", "program": "our DFT code", "energy_above_hull_meV_per_atom": 132, "magnetic_order": "ferrimagnetic"}, "notes_on_the_results": {"notes": ["The remaining notes are on the crystal's structure and ground state.", "The crystal comes out as a metal with its U, which suits insulators: a U favours moments, and an order of charges or orbitals that would open a gap can be missed."]}, "run_times": {"this_property": ["Our DFT code, r²SCAN+U+rVV10 single point with Bader charges (12 atoms, 384 k-points, spin-polarised): 54 s on 16 vCPUs (Intel Xeon)."]}}